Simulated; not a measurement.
{"film": "amorphous GeSe₂", "guest": "Cu", "method": "Plane-wave PAW DFT in our DFT code, at Γ, in fixed periodic cells with one added atom of the guest. Many starts were proposed by a learned potential, and r²SCAN found every structure here, with a cutoff of 330 eV, coarse grids and a held total spin. Energies are single points at those structures, with a free spin and the program's search for lower electronic states, in r²SCAN, r²SCAN+rVV10 and PBEsol at 570 eV, and in HSE06 and DD-PBE0 at 510 eV. (The cutoffs are smooth, and the program's warnings quote their upper ends, 10% higher.) Another method may prefer another site, spin or path than r²SCAN's. DD-PBE0 is PBE0 with 1/ε∞ of exact exchange, here 0.18. A full shell with a wide gap was tested for a magnetic state only in r²SCAN. There is no spin–orbit coupling, and no thermal or zero-point term. A cell's highest filled and lowest empty Kohn–Sham levels are given where they lie at the guest, shifted for its images, which can put them outside the gap.", "cells": "The film is modelled by 6 periodic cells, with no surface, which were chosen from 10 for a low energy and a wide gap. First a learned NEP potential quenched them from the melt at a median rate of about 0.5 K/ps under 0.3 GPa, and the learned PET-MAD-S 1.6 annealed those. r²SCAN, in an earlier build of our DFT code, then aged each by keeping whichever of over 100 local disturbances lowered it, and r²SCAN+rVV10 relaxed it to zero stress. This record uses 3 of them. ", "check_against_measurements": "We found no measured energy of solution or charge level to check these against. In As₂Se₃, cells with Cu, Ag or Au are stablest at −1 at mid-gap, while tracers of all three drift as about +1 in the real glass. In HSE06, +1 lies under 0.1 eV higher (4% of the gap or less). The guest's Bader charge is nearly the same at both, so the glass holds the two further electrons. Ten ions' bonds in silica, two silicate glasses and As₂Se₃ were a mean of 3.7% from those in X-ray absorption, and mostly too long, which missed our mark of 3%. The measured ions have compensating charges nearby, which these lack, and six are in a glass of another composition.", "known_errors": "Cells scatter by a median 0.14 eV, and in 10 trials another seed's first search moved the stablest energy by a mean of 0.15 eV (each about 6% of a typical one), and at worst by 0.65 eV. In cells four times as large, 9 energies at charge +1 moved by a mean of 0.02 eV (about 1%), 16 at +2 by 0.10 eV (2%), and 10 at higher charges by 0.25 eV (5%), and at worst by 0.53 eV. About a tenth of charged sites have a potential that is centred away from the guest, and can be further off. VASP's r²SCAN, at the same structures, differed from 21 energies of solution by a mean of 0.04 eV (1.5%). A search twice as hard found a site over 0.1 eV lower for 16 of 81 charges, and ended that much higher for 3. Real films have rarer and deeper sites, and other defects, than a few small cells do, and their density may differ.", "film_alone": {"atoms_in_a_cell": {"Ge": 34, "Se": 68}, "density_g_per_cm3": 4.15, "r²SCAN_permittivity_at_Γ_as_a_median_of_three_cells": {"static": 7.86, "optical": 5.7}, "flaws_summed_over_these_cells": {"Ge with 2 bonds": 5, "Ge with 3 bonds": 3, "Se with 3 bonds": 4, "Se with 1 bonds": 1}}, "definitions": "An energy of solution is that of moving one atom from its own crystal (fcc Cu, relaxed in each semilocal method on a dense mesh), or from the vacuum, to the lowest site found in a cell. Any electrons go to or from the middle of that method's gap. A real contact sets another Fermi level, and each eV higher adds the charge × 1 eV, so a negative energy needn't mean that the metal dissolves. A charge is the whole cell's, and needn't be the guest's oxidation state. Its images are corrected by Kumagai and Oba's scheme. Charges from −1 to +2 were tried. A learned potential relaxed over 100 starts in a cell, in its voids and its bonds, and at each charge r²SCAN relaxed the lowest few and some others. The guest replaces no atom, so a slow reaction with the film could end lower. A charge has values only if r²SCAN leaves no loose electron, hole or spin in the film in at least half of the cells, though the film's own bonds may take up or give a pair of electrons. A level under 0 or over the gap lies in a band. Two of the film's atoms count as bonded up to 0.33 Å over their covalent radii's sum, unless both are Si, Ge, B or P and they share two or more N, O or C neighbours. A bond is listed as broken or made only if their distance also changes by over 0.5 Å, and a metal's contacts with metals, Si or Ge aren't listed.", "stablest_charge_at_mid-gap": {"r²SCAN": "−1", "r²SCAN+rVV10": "−1", "PBEsol": "−1", "HSE06": "−1", "DD-PBE0": "−1"}, "its_mean_energy_of_solution_eV": {"from_its_crystal": {"r²SCAN": 0.04, "r²SCAN+rVV10": 0.01, "PBEsol": -0.05}, "from_the_free_atom": {"r²SCAN": -3.86, "r²SCAN+rVV10": -4.12, "PBEsol": -4.12, "HSE06": -3.2, "DD-PBE0": -3.27}}, "references'_moments_μB": {"the_free_atom": 1.0}, "methods_agree_on": {"the_stablest_charge": true, "the_sign_from_its_crystal": false, "the_sign_from_the_free_atom": true}, "by_charge": {"−1": {"mean_from_its_crystal_eV": {"r²SCAN": 0.04, "r²SCAN+rVV10": 0.01, "PBEsol": -0.05}, "mean_from_the_free_atom_eV": {"r²SCAN": -3.86, "r²SCAN+rVV10": -4.12, "PBEsol": -4.12, "HSE06": -3.2, "DD-PBE0": -3.27}, "r²SCAN_lowest_sites": {"cell 1": {"from_its_crystal_eV": 0.02, "charge_correction_in_that_eV": 0.14, "film's_bonds_changed": {"broken": {"Ge–Se": 2, "Se–Se": 1}, "made": {"Ge–Se": 1, "Se–Se": 1}}, "neighbours_Å": "Se 2.37, Se 2.41, Se 2.47, Se 2.56, Ge 2.93, Ge 2.96", "guest's_Bader_charge_e": 0.41, "cell's_moment_μB": 0, "atoms_within_3.6_Å_of_the_guest_xyz": "Se 0.31 2.10 -1.06; Se 0.46 -2.31 -0.50; Se 1.30 0.98 1.86; Se -2.21 -0.47 1.20; Ge -1.93 -2.17 -0.43; Ge 2.65 1.27 -0.33; Ge -0.92 -1.67 2.85; Se 0.70 -3.07 1.72"}, "cell 2": {"from_its_crystal_eV": 0.0, "charge_correction_in_that_eV": 0.16, "film's_bonds_changed": {"broken": {"Ge–Se": 1}}, "neighbours_Å": "Se 2.32, Se 2.36, Se 2.37, Ge 3.10", "guest's_Bader_charge_e": 0.41, "cell's_moment_μB": 0, "atoms_within_3.6_Å_of_the_guest_xyz": "Se 0.88 -0.95 1.93; Se -1.28 1.96 0.32; Se 0.86 -0.51 -2.15; Ge 0.31 2.06 -2.30; Ge 0.86 -3.11 1.03; Ge 3.13 -0.14 -1.57; Se -2.70 -1.66 1.69"}, "cell 3": {"from_its_crystal_eV": 0.1, "charge_correction_in_that_eV": 0.15, "film's_bonds_changed": {"broken": {"Se–Se": 1}}, "neighbours_Å": "Se 2.23, Se 2.24", "guest's_Bader_charge_e": 0.35, "cell's_moment_μB": 0, "atoms_within_3.6_Å_of_the_guest_xyz": "Se 1.24 -1.14 1.46; Se -1.23 1.04 -1.55; Ge -1.72 -1.08 -2.34; Se -0.39 -2.94 -1.52; Ge 3.30 -0.81 0.50; Se 1.81 0.44 -3.05"}}}, "+1": {"mean_from_its_crystal_eV": {"r²SCAN": 0.1, "r²SCAN+rVV10": 0.09, "PBEsol": 0.02}, "mean_from_the_free_atom_eV": {"r²SCAN": -3.79, "r²SCAN+rVV10": -4.04, "PBEsol": -4.06, "HSE06": -3.18, "DD-PBE0": -3.24}, "r²SCAN_lowest_sites": {"cell 1": {"charge_correction_in_that_eV": 0.17, "film's_bonds_changed": "none", "neighbours_Å": "Se 2.32, Se 2.35, Se 2.37", "guest's_Bader_charge_e": 0.4, "cell's_moment_μB": 0, "atoms_within_3.6_Å_of_the_guest_xyz": "Se -2.12 -0.35 0.88; Se 0.75 1.75 -1.37; Se 1.85 -1.25 0.80; Se -0.75 -2.18 -2.15; Ge 1.25 -2.73 -1.06; Ge -2.85 1.79 0.28; Ge 0.54 3.33 0.41; Ge 0.76 -2.03 2.84"}, "cell 2": {"from_its_crystal_eV": 0.24, "charge_correction_in_that_eV": 0.16, "film's_bonds_changed": {"made": {"Ge–Se": 1}}, "neighbours_Å": "Ge 2.31, Se 2.36, Se 2.43, Se 2.48, Ge 2.94", "guest's_Bader_charge_e": 0.33, "cell's_moment_μB": 0, "atoms_within_3.6_Å_of_the_guest_xyz": "Ge -0.83 -0.43 2.11; Se 1.52 -1.77 -0.33; Se -1.97 0.32 -1.39; Se 0.96 2.27 0.28; Ge -1.03 2.54 -1.07"}, "cell 3": {"from_its_crystal_eV": -0.16, "charge_correction_in_that_eV": 0.16, "film's_bonds_changed": "none", "neighbours_Å": "Se 2.38, Se 2.41, Se 2.44, Se 2.46, Ge 2.64", "guest's_Bader_charge_e": 0.41, "cell's_moment_μB": 0, "highest_filled_level": {"share_on_the_guest": 0.24}, "atoms_within_3.6_Å_of_the_guest_xyz": "Se -2.26 -0.08 0.72; Se 0.40 -1.97 -1.33; Se 0.88 1.77 -1.44; Se 1.14 0.15 2.17; Ge 2.31 1.25 0.22; Ge -2.62 2.33 0.70; Ge -1.82 -2.24 -2.15"}}}}, "charges_with_no_value": {"0": "In r²SCAN much of the spin lies in the film, away from the guest, in most or all of the cells.", "+2": "In r²SCAN a hole lies in the film, or in a new bond between its anions, in most or all of the cells."}, "doubts": ["Some of these results are doubtful; see the notes after them."], "notes_on_the_results": {"doubts": ["No lower charge than the stablest was tried.", "At charge −1 in cell 1, the guest binds to or undoes a flaw of the cell's own (Ge with 2 bonds, Se with 3 bonds), which may hold some of the charge, and may be rarer in a real film.", "At charge −1 in cell 2, the guest binds to or undoes a flaw of the cell's own (Ge with 3 bonds, Se with 3 bonds), which may hold some of the charge, and may be rarer in a real film.", "At charge +1 in cell 1, the guest binds to or undoes a flaw of the cell's own (Ge with 2 bonds, Se with 3 bonds), which may hold some of the charge, and may be rarer in a real film.", "At charge +1 in cell 1, the film ends 0.15 eV lower in r²SCAN once the guest is taken out again, and that gain isn't counted.", "At charge +1 in cell 2, the guest binds to or undoes a flaw of the cell's own (Ge with 2 bonds), which may hold some of the charge, and may be rarer in a real film.", "At charge +1 in cell 3, the guest binds to or undoes a flaw of the cell's own (Se with 1 bonds), which may hold some of the charge, and may be rarer in a real film."]}, "run_times": ["the guest's starting places, by geometry alone, 3 runs: 9 s each on 4 vCPUs (AMD EPYC).", "relaxations with a learned potential, and not DFT, 24 runs (103 atoms): 4 to 20 s each on one shared H100.", "relaxations at each charge, in r²SCAN at the searches' cutoff, in our DFT code, 3 runs (103 atoms): 86 to 125 s each on one H200.", "single points in r²SCAN, then r²SCAN+rVV10, then PBEsol, with the search for lower states, in our DFT code, 9 runs (102 to 103 atoms): 239 to 637 s each on 8 vCPUs (AMD EPYC).", "single points in HSE06, then DD-PBE0, with the search for lower states, in our DFT code, 9 runs (102 to 103 atoms): 45 to 61 s each on one H200.", "relaxations of the film with the guest taken out, in r²SCAN at the searches' cutoff, in our DFT code, 3 runs (102 atoms): 340 to 424 s each on 4 vCPUs (AMD EPYC).", "single points in r²SCAN, with the search for lower states, in our DFT code, 3 runs (102 atoms): 173 to 218 s each on 8 vCPUs (AMD EPYC).", "the free atom in r²SCAN, in our DFT code (1 atoms): 21 s on 8 vCPUs (AMD EPYC).", "the free atom in r²SCAN+rVV10, in our DFT code (1 atoms): 31 s on 8 vCPUs (AMD EPYC).", "the free atom in PBEsol, in our DFT code (1 atoms): 10 s on 8 vCPUs (AMD EPYC).", "the free atom in HSE06, in our DFT code (1 atoms): 35 s on 8 vCPUs (AMD EPYC).", "the free atom in DD-PBE0, in our DFT code (1 atoms): 28 s on 8 vCPUs (AMD EPYC).", "the guest's own crystal, relaxed in r²SCAN, in our DFT code (1 atoms): 8 s on 8 vCPUs (AMD EPYC).", "the guest's own crystal, relaxed in r²SCAN+rVV10, in our DFT code (1 atoms): 10 s on 8 vCPUs (AMD EPYC).", "the guest's own crystal, relaxed in PBEsol, in our DFT code (1 atoms): 7 s on 8 vCPUs (AMD EPYC)."]}